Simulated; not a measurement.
{"formula": "Rb2Li2ThSe4", "space_group": "C2/m", "property": "band gap", "method": {"name": "HSE06, without phonons or spin–orbit coupling, but for the values that name the coupling", "program": "dft", "known_error": "In our tests on 150 semiconductors to which it gave 1 to 4 eV, HSE06 missed the measured gap by 0.3 eV on average, and was up to about 1 eV too narrow in ionic ones."}, "notes": ["The change that spin–orbit coupling makes to the gap is from HSE06 made self-consistent with it.", "In our tests on 16 gaps under 4 eV, HSE06 with the coupling was 0.2 eV narrower than measured on average, and it can be 1 eV narrower in an ionic crystal.", "Coordinates of k are in the reciprocal axes of the conventional cell."], "values": {"band_gap_eV": 2.94, "gap_type": "indirect, but nearly direct", "valence_top_at": "zone-boundary point k = (1, 0, −0.5)", "conduction_bottom_at": "zone-boundary point k = (1, 0, 0)", "least_direct_gap_eV": 2.96, "least_direct_gap_at": "zone-boundary point k = (1, 0, 0)", "band_gap_with_spin_orbit_eV": 2.88, "least_direct_gap_with_spin_orbit_eV": 2.9}, "structure": {"cell": {"a": 15.662, "b": 4.323, "c": 7.955, "beta": 109.87}, "sites": [["Rb", "4i", 0.1387, 0, 0.5637], ["Li", "4i", 0.3171, 0, 0.0121], ["Th", "2a", 0, 0, 0], ["Se", "4i", 0.1961, 0, 0.1671], ["Se", "4i", 0.4818, 0, 0.2348]], "relaxed_in": "r²SCAN+rVV10", "starting_structure": "a calculated one from the Alexandria database"}, "ground_state": {"method": "r²SCAN+rVV10", "program": "dft", "energy_above_hull_meV_per_atom": 0, "band_gap_eV": 2.59, "band_gap_with_spin_orbit_eV": 2.53, "magnetic_order": "none"}, "run_times": {"this_property": ["HSE06 single point with band energies, 2 runs (9 atoms): 9 s (16 k-points, bands at 1 k-point) and 16 s (36 k-points, bands at 4 k-points) on 16 vCPUs.", "HSE06+SOC single point with band energies (9 atoms, 16 k-points, bands at 1 k-point): 66 s on 16 vCPUs (AMD EPYC).", "Together these used 24 vCPU-minutes."]}}